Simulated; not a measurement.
{"formula": "IrN2", "space_group": "P2_1/c", "property": "dielectric response", "method": {"name": "r²SCAN perturbation theory, at 0 K", "program": "dft"}, "notes": ["In our tests on crystals that have gaps under 1.5 eV and no Pb or Bi, the electronic permittivity was up to 40% off.", "The indices and the reflectance, at normal incidence, hold well below the gap and above the vibrations, and the polarisability is by Clausius and Mossotti's relation. A single permittivity is a mean over directions, and the single index and the reflectance follow from the mean electronic permittivity. The principal indices are listed lowest first, and the birefringence is their spread.", "Tensors have x along a and y in the plane of a and b, and a Born tensor is that of the atom at its site's listed position, with a row for each direction of the field. An element's sites are numbered in the structure's order.", "The listed frequencies are harmonic, at Γ and transverse, with each degenerate set given once. Stability away from Γ wasn't calculated.", "The values leave out spin–orbit coupling."], "caution": "Some of these results are doubtful; see the notes after them.", "structure": {"cell": {"a": 4.837, "b": 4.899, "c": 4.877, "beta": 108.02}, "sites": [["Ir", "4e", 0.2327, 0.0004, 0.2203], ["N", "4e", 0.185, 0.0977, 0.7999], ["N", "4e", 0.3249, 0.5869, 0.1585]], "relaxed_in": "r²SCAN", "starting_structure": "a calculated one from the Open Quantum Materials Database"}, "values": {"static_permittivity": 17.2, "electronic_permittivity": 16.4, "ionic_permittivity": 0.82, "refractive_index": 4.05, "principal_refractive_indices": [3.802, 4.033, 4.298], "birefringence": 0.496, "reflectance_below_the_gap": 0.365, "electronic_polarisability_Å3_per_formula_unit": 5.49, "static_permittivity_tensor": [[18.4, 0, -1.3], [0, 15.1, 0], [-1.3, 0, 18.2]], "electronic_permittivity_tensor": [[17.2, 0, -1.1], [0, 14.5, 0], [-1.1, 0, 17.5]], "born_charges_e": [{"site": "Ir", "mean": 0.14, "tensor": [[-0.15, -0.08, 0.63], [-0.44, 0.54, 0.12], [0.52, -0.1, 0.04]]}, {"site": "N1", "mean": 0.87, "tensor": [[1.28, -0.87, -0.43], [-0.03, 0.25, 0.23], [-0.43, 0.26, 1.08]]}, {"site": "N2", "mean": -1.01, "tensor": [[-1.14, 0.49, -0.2], [0.75, -0.78, -0.31], [-0.1, -0.34, -1.12]]}], "infrared_active_frequencies_cm-1": [176, 217, 242, 516, 539, 577, 611, 638, 652, 677, 688, 819, 820, 848, 849], "permittivity_that_each_adds": [0.01, 0.07, 0.0, 0.0, 0.01, 0.24, 0.05, 0.01, 0.07, 0.04, 0.11, 0.02, 0.02, 0.17, 0.0], "other_optical_frequencies_cm-1": [192, 195, 216, 217, 269, 270, 583, 584, 590, 597, 636, 638, 661, 663, 829, 839, 846, 881], "highest_polar_longitudinal_frequency_cm-1": 860}, "ground_state": {"method": "r²SCAN", "program": "dft", "energy_above_hull_meV_per_atom": 323, "magnetic_order": "none"}, "notes_on_the_results": {"notes": ["The k-mesh may be coarse for the vibrations. It wasn't refined further, since a small error in their forces would change the static permittivity by under 4%.", "The least direct gap is only 1.05 eV in r²SCAN, whose gaps are usually too narrow, so the electronic permittivity and the figures that follow from it may be too large. In our tests r²SCAN's ε∞ was 7% above measurement in GaAs, but 29% in Cu₂O, whose band edge has d states.", "Of the 0.82 that the ions add to the mean permittivity, 0.24 comes from the vibration at 577 cm⁻¹ (kinetic energy 100% N), 0.17 from that at 848 cm⁻¹ (100% N) and 0.11 from that at 688 cm⁻¹ (95% N). The polar vibrations' mean frequency, weighted by what each adds and taken over inverse squares, is 506 cm⁻¹. That leaves out those under 217 cm⁻¹, which together add only 0.01.", "The lowest optical vibration's kinetic energy is 98% Ir, and the highest one's 100% N.", "The structure's symmetry forbids piezoelectricity.", "The remaining notes are on the crystal's structure and ground state.", "Learned potentials relaxed some other structures of this formula and put them higher, and DFT didn't calculate them, so one may still be lower.", "At its size, the gap in r²SCAN is typically 20 to 40% too narrow, by our tests, and can be under half the real one."], "on_the_method": {"known_error": "In our tests against measurements, in r²SCAN, electronic permittivities over 5, in transition metals' compounds, were typically 16% too high (12 crystals), and static ones under 20 in those compounds were 13% off (10, mostly measured at room temperature)."}}, "run_times": {"this_property": ["r²SCAN DFPT Γ-point phonons, permittivity and Born charges with their ground state (12 atoms, 192 k-points, further k-points of its own for the field's response): 52 s on 16 vCPUs (AMD EPYC)."]}}